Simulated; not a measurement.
{"formula": "C9H20Cl2O4Ti", "space_group": "P-1", "property": "effective masses", "method": {"name": "r²SCAN+rVV10 without spin–orbit coupling or phonons, as the bare bands' conductivity masses, averaged over each edge's carriers at 300 K", "program": "The DFT code and BoltzTraP2 26.3.1"}, "notes": ["A carrier's mass is the harmonic mean over directions.", "The distance to the next band is the least at one k-point, among the states within 0.1 eV of the edge.", "A density-of-states mass gives the effective density of states at 300 K, and can lie under the conductivity mass where a band isn't parabolic.", "Values are capped at 50 mₑ. A heavier mass is only rough, and the interpolation's noise can make it far too light.", "Coordinates of k are in the reciprocal axes of the conventional cell.", "The remaining notes are on the crystal's structure and ground state.", "In a crystal of molecules, the gap in r²SCAN+rVV10 was typically 35 to 45% narrower than by G₀W₀ in our tests."], "structure": {"cell": {"a": 7.694, "b": 9.483, "c": 10.407, "alpha": 71.59, "beta": 81.88, "gamma": 68.04}, "sites": [["Ti", "2i", 0.0789, 0.1215, 0.3911], ["H", "2i", 0.0744, 0.7156, 0.3736], ["H", "2i", 0.082, 0.1267, 0.9186], ["H", "2i", 0.0697, 0.6298, 0.9641], ["H", "2i", 0.1203, 0.8868, 0.8835], ["H", "2i", 0.1395, 0.8639, 0.2435], ["H", "2i", 0.1242, 0.2843, 0.7887], ["H", "2i", 0.1478, 0.4724, 0.1137], ["H", "2i", 0.2492, 0.7061, 0.7461], ["H", "2i", 0.2517, 0.3809, 0.9039], ["H", "2i", 0.2646, 0.6103, 0.0505], ["H", "2i", 0.2759, 0.2444, 0.5809], ["H", "2i", 0.3142, 0.1117, 0.8633], ["H", "2i", 0.3548, 0.85, 0.8174], ["H", "2i", 0.3371, 0.4968, 0.4527], ["H", "2i", 0.3555, 0.3783, 0.3467], ["H", "2i", 0.3752, 0.6451, 0.2128], ["H", "2i", 0.4411, 0.0481, 0.6383], ["H", "2i", 0.4439, 0.3501, 0.9986], ["H", "2i", 0.4215, 0.3999, 0.698], ["H", "2i", 0.4492, 0.6588, 0.5587], ["C", "2i", 0.042, 0.8434, 0.3285], ["C", "2i", 0.1583, 0.0807, 0.7222], ["C", "2i", 0.1703, 0.1554, 0.8296], ["C", "2i", 0.2069, 0.9039, 0.7907], ["C", "2i", 0.1936, 0.5451, 0.0214], ["C", "2i", 0.2965, 0.1177, 0.607], ["C", "2i", 0.3242, 0.4409, 0.9392], ["C", "2i", 0.4312, 0.434, 0.3839], ["C", "2i", 0.4947, 0.5479, 0.2676], ["O", "2i", 0.0728, 0.9052, 0.4288], ["O", "2i", 0.1757, 0.8215, 0.7066], ["O", "2i", 0.2688, 0.0869, 0.4894], ["O", "2i", 0.394, 0.5376, 0.8243], ["Cl", "2i", 0.0324, 0.6049, 0.6424], ["Cl", "2i", 0.2453, 0.111, 0.1885]], "relaxed_in": "r²SCAN+rVV10", "starting_structure": "a measured one from the Crystallography Open Database"}, "values": {"electron_mass_mₑ": "over 50", "electron_masses_by_direction_mₑ": {"at 2° from b": "over 50", "at 12° from the normal to the ab plane": "over 50", "at 13° from the normal to the bc plane": "over 50"}, "electron_density_of_states_mass_mₑ": 21, "effective_density_of_conduction_states_at_300_K_per_cm3": 2.3e+21, "conduction_bottom_at": "zone-boundary point k = (0.5, 0, 0.5)", "distance_to_the_next_conduction_band_eV": 0.05, "hole_mass_mₑ": 13, "hole_masses_by_direction_mₑ": {"at 11° from [1−1−1]": 6.9, "at 13° from a": 17, "at 3° from [01−1]": 38}, "hole_density_of_states_mass_mₑ": 11, "effective_density_of_valence_states_at_300_K_per_cm3": 8.7e+20, "valence_top_at": "zone-boundary point k = (0, 0, 0.5)", "distance_to_the_next_valence_band_eV": 0.0}, "ground_state": {"method": "r²SCAN+rVV10", "program": "dft", "energy_above_hull_meV_per_atom": 107, "magnetic_order": "none"}, "notes_on_the_results": {"notes": ["The conduction band comes within 0.02 eV of its bottom at the zone-boundary point k = (0, 0, 0.5) too.", "Electrons, whose edge lies at the zone-boundary point k = (0.5, 0, 0.5): 98 mₑ at 2° from b, 1100 at 12° from the normal to the ab plane and 2400 at 13° from the normal to the bc plane, with a harmonic mean of 260. Their band comes within 0.02 eV of that edge at the zone-boundary point k = (0, 0, 0.5), where the gap counts as direct. Their density-of-states mass, with all bands and valleys, is 20.6 mₑ. At the edge's own wavevector, the next band lies 0.07 eV higher. Among the states within 0.1 eV of the edge, that vertical distance falls to about 0.05 eV.", "The remaining notes are on the crystal's structure and ground state.", "Its volume ends 5% smaller than in the measured structure from which it began. The calculation leaves out thermal and zero-point expansion."], "on_the_method": {"known_error": "We have no test on crystals of molecules or on bands as narrow as its electrons' and holes', whose masses depend strongly on the functional, and whose real carriers often hop as small polarons."}}, "run_times": {"this_property": ["r²SCAN+rVV10 single point with band energies, 7 runs (72 atoms, 18 k-points): from 10 s (bands at 1 k-point) to 72 s (bands at 292 k-points) on 16 vCPUs, summing to 4.3 min.", "BoltzTraP2, band interpolation and Boltzmann transport (72 atoms, 9 bands, 495 irreducible k-points): 17 s on 4 vCPUs (AMD EPYC).", "Together these used 70 vCPU-minutes."]}}